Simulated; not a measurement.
{"formula": "KRaEuWO6", "space_group": "F-43m", "property": "effective masses", "method": {"name": "r²SCAN without spin–orbit coupling or phonons, as the bare bands' conductivity masses, averaged over each edge's carriers at 300 K", "program": "The DFT code and BoltzTraP2 26.3.1", "known_error": "We have no test on magnets or on bands as narrow as its electrons', whose masses depend strongly on the functional, and whose real carriers often hop as small polarons."}, "notes": ["The distance to the next band is the least at one k-point, among the states within 0.1 eV of the edge.", "The masses are averaged over magnetic domains.", "A density-of-states mass is that of one band with both spins which would hold as many carriers.", "Spin–orbit coupling on its heavy atoms can change the masses markedly.", "The moments are held in their order, which a real crystal may have lost at 300 K. Another order, even of nearly the same energy, can halve or double a heavy mass.", "The remaining notes are on the crystal's structure and ground state.", "Nearly all the compounds of Ra from which the hull is built are copies of like elements' compounds, so a missing competing phase is likelier than usual.", "r²SCAN puts Eu's filled 4f levels too high, which narrows the gap of a compound of divalent Eu or closes it, and its volume can be 5% too small. It also binds trivalent Eu too weakly, by about 0.6 eV for each Eu atom beyond its usual error, in our test against measurement.", "Beside the open 4f shell of trivalent Ce, Eu or Yb, the gap in r²SCAN usually opens at the 4f levels, and was 4 to 8 times too narrow in our tests on five oxides.", "r²SCAN can choose the wrong magnetic order, or give one to a crystal that really has none."], "caution": "Some of these results are doubtful; see the notes after them.", "values": {"electron_mass_mₑ": 5.0, "electron_density_of_states_mass_mₑ": 3.0, "effective_density_of_conduction_states_at_300_K_per_cm3": 1.3e+20, "conduction_bottom_at": "L", "distance_to_the_next_conduction_band_of_its_spin_eV": 2.54, "distance_to_the_conduction_bottom_of_the_other_spin_eV": 2.28, "hole_mass_mₑ": 2.5, "hole_density_of_states_mass_mₑ": 3.2, "effective_density_of_valence_states_at_300_K_per_cm3": 1.4e+20, "valence_top_at": "Γ", "distance_to_the_next_valence_band_of_its_spin_eV": 0.0, "distance_to_the_valence_top_of_the_other_spin_eV": 0.35}, "structure": {"cell": {"a": 8.468}, "sites": [["K", "4a", 0, 0, 0], ["Ra", "4b", 0.5, 0.5, 0.5], ["Eu", "4c", 0.25, 0.25, 0.25], ["W", "4d", 0.75, 0.75, 0.75], ["O", "24g", 0.5222, 0.25, 0.25]], "relaxed_in": "r²SCAN", "starting_structure": "a guess, made by putting other elements into another crystal's structure, with its cell estimated from like compounds, by learned potentials and a fit to DFT's volumes"}, "ground_state": {"method": "r²SCAN", "program": "dft", "energy_above_hull_meV_per_atom": 1, "magnetic_order": "ferromagnetic", "kind_of_order_is_decided_in_this_method": false}, "notes_on_the_results": {"notes": ["Two bands of one spin meet at the valence top, to within 5 meV.", "The gap of these bands, 0.46 eV, is well under HSE06's, 3.19, so their edges may be other states than the real ones, or have other shapes.", "The remaining notes are on the crystal's structure and ground state.", "Its Eu has a moment of about 6 μB, which marks it as trivalent, or nearly so. The real trivalent ion has no moment in its ground state, since its orbital moment, which is left out here, cancels its spin. r²SCAN also puts its one empty majority-spin 4f level at or just above the Fermi level, which closes any real gap or makes it far too narrow.", "The magnetic order is undecided, since the lowest states are too close to rank with confidence.", "A distortion to a lower symmetry strains the crystal by up to 0.4%, which is averaged out in the structure that is given."]}, "run_times": {"this_property": ["r²SCAN single point with band energies, 5 runs (10 atoms, 7×7×7 k-mesh, spin-polarised): from 35 s (bands at 44 k-points) to 83 s (bands at 320 k-points) on 16 vCPUs (Intel Xeon), summing to 5.1 min.", "r²SCAN single point with band energies, 2 runs (10 atoms, 7×7×7 k-mesh, spin-polarised): 99 s (bands at 1 k-point) and 2.1 min (bands at 19 k-points) on 4 vCPUs (Intel Xeon).", "BoltzTraP2, band interpolation and Boltzmann transport (10 atoms, 9 bands, 469 irreducible k-points): 21 s on 4 vCPUs (Intel Xeon).", "Together these used 97 vCPU-minutes."]}}